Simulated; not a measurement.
{"formula": "LaTl2Sn", "space_group": "P4/mmm", "property": "orbital make-up of the electronic states", "method": {"name": "r²SCAN, with Löwdin's projections of the states", "program": "our DFT code", "known_error": "In our tests on 61 crystals, our DFT code and VASP agreed within 0.05 eV on a centre and 1 point on a share nine times in ten, but another choice of orbitals often changes a share by 10 to 60% of itself, and typically moves a centre by 0.1 eV, or by 0.3 for an early metal's d and 0.7 for a metal's p."}, "notes": ["Our DFT code projects the states on free atoms' orbitals, made orthogonal by Löwdin's method, and our own script averages over energy, so counts and shares are approximate.", "A shell's centre is the mean energy of the middle 80% of its filled states, over all its element's atoms, and its marks are the means around their 10% and 90% points. Its count includes its share of the bonds, so a formally empty shell has one too.", "Energies are from the Fermi level, and states are counted down to −12 eV, or −17 for La 5d, Tl 6s, Tl 6p, Sn 5s and Sn 5p. A shell may have gaps between its marks, so its centre is a mean and needn't be a level. Weight in a distant band can pull a mark far out, and the centre too.", "Densities of states are of both spins, and are converged to about 5%, except beside narrow peaks and in dips. Those at the Fermi level are averaged over about 0.1 eV, so beside a steep edge they take in its tail.", "The rest of the states lies in shells that aren't named, such as most elements' outer s, or in no orbital, as between the atoms. Most metals' empty p shells aren't projected on, so their neighbours' counts and shares take in part of that weight.", "The d shell of La is wide enough to take in part of the neighbours' states, so its weight in the filled states and at the Fermi level can be too high.", "The f shell of La is empty in the free atom, so its count is mixed in from other states, and its weight in the filled states and at the Fermi level depends much on the projection.", "These states are calculated without spin–orbit coupling, which would split Sn 5p and Tl 6p."], "values": {"filled_shells": {"La 5d": {"electrons_per_atom": 2.3, "centre_eV": -2.36, "lower_mark_eV": -7.0, "upper_mark_eV": -0.4}, "La 4f": {"electrons_per_atom": 0.2, "centre_eV": -1.22, "lower_mark_eV": -4.8, "upper_mark_eV": -0.1}, "Tl 6s": {"electrons_per_atom": 1.4, "centre_eV": -6.26, "lower_mark_eV": -8.6, "upper_mark_eV": -2.9}, "Tl 6p": {"electrons_per_atom": 1.7, "centre_eV": -2.74, "lower_mark_eV": -7.8, "upper_mark_eV": -0.5}, "Sn 5s": {"electrons_per_atom": 1.4, "centre_eV": -6.83, "lower_mark_eV": -8.8, "upper_mark_eV": -3.8}, "Sn 5p": {"electrons_per_atom": 2.4, "centre_eV": -2.05, "lower_mark_eV": -6.2, "upper_mark_eV": -0.6}}, "states_at_the_fermi_level_per_eV_per_atom": 0.61, "mean_states_per_eV_per_atom_in_ranges_from_the_fermi_level": {"−1.5 to 0 eV": 0.59, "−0.3 to 0 eV": 0.51, "0 to 0.3 eV": 0.6, "0 to 1.5 eV": 0.63}, "shares_at_the_fermi_level_percent": {"Tl 6p": 32, "La 5d": 26, "Sn 5p": 20, "Tl 6s": 9, "La 4f": 7, "Sn 5s": 3, "the rest": 3}, "states_at_the_fermi_level_per_eV_per_atom_of_its_element": {"La 5d": 0.63, "La 4f": 0.17, "Tl 6s": 0.11, "Tl 6p": 0.39, "Sn 5s": 0.065, "Sn 5p": 0.49}}, "structure": {"cell": {"a": 4.789, "c": 4.976}, "sites": [["La", "1a", 0, 0, 0], ["Tl", "2e", 0, 0.5, 0.5], ["Sn", "1c", 0.5, 0.5, 0]], "relaxed_in": "r²SCAN", "starting_structure": "a calculated one from the Alexandria database"}, "ground_state": {"method": "r²SCAN", "program": "our DFT code", "energy_above_hull_meV_per_atom": 2, "magnetic_order": "none"}, "notes_on_the_results": {"notes": ["Within 1.5 eV of the Fermi level the density of states, per eV and atom and averaged over about 0.1 eV, is highest (1.04) at the upper end of that range. Within 1.5 eV of the Fermi level it is lowest (0.31) at −0.40 eV."]}, "run_times": {"this_property": ["Our DFT code, r²SCAN single point with density of states (4 atoms, 448 k-points, 2,548-point k-mesh for the density of states): 42 s on 4 vCPUs (Intel Xeon)."]}}